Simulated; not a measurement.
{"formula": "MgZrNi4", "space_group": "F-43m", "property": "phonon-limited electrical resistivity", "method": {"name": "Harmonic phonons and their coupling to the electrons by linear response in r²SCAN, without spin–orbit coupling, and then the Boltzmann equation, whose result our own script scales to the converged plasma energy", "program": "dft", "known_error": "In our tests it gave 0.35 to 1.6 times the measured resistivities of 37 compounds, and typically 0.85 times."}, "notes": ["The mesh of phonons stands for a supercell 12 Å wide. The electrons' smearing of 0.4 eV, with which the phonons were calculated, can hide a weak charge-density wave. For the sums over the Fermi surface, the phonons and their coupling were interpolated onto a much denser mesh.", "The wire is a square one along an edge of the cubic cell, whose walls scatter every electron diffusely. Wires in other directions may differ: in our two tests on cubic metals, they gave up to 7% more in NiAl, and about twice as much in ReO₃.", "In our tests on 20 superconductors, λ in r²SCAN was typically 1.5 times the value inferred from experiment."], "caution": "Some of these results are doubtful; see the notes after them.", "values": {"resistivity_300K_microohm_cm": 24, "resistivity_rise_300K_percent_per_K": 0.37, "resistivity_77K_microohm_cm": 3.3, "resistivity_of_8nm_wire_along_best_of_three_axes_300K_microohm_cm": 46, "current_weighted_mean_free_path_300K_nm": 9.2, "drude_lifetime_300K_fs": 28, "electronic_thermal_conductivity_by_wiedemann_franz_300K_W_per_m_K": 31, "plasma_energy_eV": 2.7, "root_mean_square_fermi_speed_1e6_m_per_s": 0.29, "states_of_both_spins_at_fermi_level_per_eV_per_atom": 0.42, "electron_phonon_coupling_lambda": 0.14, "transport_electron_phonon_coupling": 0.15, "phonon_energy_below_which_half_of_the_transport_coupling_lies_meV": 18, "phonon_energy_below_which_half_of_the_resistivity_at_77K_lies_meV": 15}, "structure": {"cell": {"a": 6.803}, "sites": [["Mg", "4a", 0, 0, 0], ["Zr", "4c", 0.25, 0.25, 0.25], ["Ni", "16e", 0.6258, 0.6258, 0.6258]], "relaxed_in": "r²SCAN", "starting_structure": "a calculated one, made by putting other elements into a structure from the Materials Project or the Crystallography Open Database and relaxing it with the learned potential PET-OMat"}, "ground_state": {"method": "r²SCAN", "program": "dft", "energy_above_hull_meV_per_atom": 0, "magnetic_order": "none"}, "notes_on_the_results": {"notes": ["The density of states is averaged over much less than 0.1 eV, and a mean over that range differs from it.", "In μΩ cm, the resistivity is 1207 times the transport coupling, λ_tr, over the square of the plasma energy in eV, times 0.94 for how fully 300 K excites the phonons, and times 1.02 for the rest: the current favours the states that scatter least, and the bands change within kT of the Fermi level. The rise with temperature and the value at 77 K are by Ziman's formula, which at 77 K lay 10 to 80% above the full Boltzmann equation in our tests.", "The mean free path isn't scaled to the converged plasma energy, and its convergence with the mesh for the Fermi surface wasn't checked. With an eighth of the points on the mesh for the Fermi surface, the resistivity comes out within 1%, and the wire's differs by under 1%. The full mesh's density of states is within 3% of the converged one. The phonons' own mesh wasn't refined. At q = (0.5, 0.5, 0.5) in the reciprocal axes of the cell that is given, where a distortion would double the primitive cell, the phonons are merely interpolated, so an instability there could be missed."]}, "run_times": {"this_property": ["r²SCAN single point, 2 runs (6 atoms): 7 s (5×5×5 k-mesh) and 15 s (10×10×10 k-mesh) on 4 vCPUs (Intel Xeon).", "r²SCAN relaxation (6 atoms, 8×8×8 k-mesh, 2 steps): 12 s on 4 vCPUs (Intel Xeon).", "r²SCAN DFPT electron–phonon coupling with its ground state, Boltzmann resistivity and Eliashberg equations (6 atoms, 432 k-points, 16-point q-mesh, 16,000-point fine k- and q-mesh): 18 min on 16 vCPUs (Intel Xeon).", "Together these used 4.7 vCPU-hours."]}}